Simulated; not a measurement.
{"formula": "Ta3Si", "space_group": "Pnma", "property": "relaxed structure and formation energy", "method": {"name": "r²SCAN", "program": "our DFT code", "known_error": "On alloys and other crystals with few anions or none in our tests, it missed measured formation enthalpies by 0.05 eV per atom and volumes by 1.5% on average. Its competing phases and elements may have used any of our builds. Put on one zero, their energies agreed within 0.13 meV per atom in nine of ten, but about one magnetic run in fifty ended in another state."}, "notes": ["A learned potential took the relaxation's first steps, and DFT finished it. No distortion of lower symmetry was looked for, except any that an order of spins or orbitals brings, so the crystal may be unstable against one.", "The values with spin–orbit coupling rest on a further run, with no atom moved. All the others leave it out. In our tests on six compounds, our DFT code and VASP differed by 0.01 eV per atom on average in the coupling's effect on the formation energy.", "The hull is built from a list of measured and predicted phases of these elements, in the same method. Most of those were relaxed by a learned potential and then loosely by DFT, which in a few left the potential's cell as it was.", "In our tests the cohesive energies of 22 transition metals missed by 0.4 eV per atom on average, and a compound carries its elements' errors in proportion.", "The states at the Fermi level are averaged over about 0.1 eV.", "A label such as Ta1 counts that element's sites, in the structure's order.", "The formation energy is relative to bcc Ta and diamond Si."], "values": {"formation_energy_eV_per_atom": -0.386, "energy_above_hull_meV_per_atom": 96, "cohesive_energy_eV_per_atom": 7.52, "band_gap_eV": 0.0, "states_at_fermi_level_per_eV_per_atom": 0.37, "unenhanced_sommerfeld_coefficient_mJ_per_K2_per_mol_of_atoms": 0.87, "density_g_per_cm3": 14.07, "volume_Å3_per_atom": 16.85, "magnetic_order": "none", "formation_energy_with_spin_orbit_eV_per_atom": -0.4, "band_gap_with_spin_orbit_eV": 0.0, "states_at_fermi_level_with_spin_orbit_per_eV_per_atom": 0.31, "dimensions_of_bonding": 3, "is_polar": false, "nearest_neighbours_Å": {"Ta–Si": 2.58}, "neighbours": {"Ta1": "3 Si (2 at 2.62 and 1 at 2.92 Å) and 12 Ta at 2.88 to 3.40 Å", "Ta2": "3 Si (2 at 2.58 and 1 at 2.74 Å) and 10 Ta at 2.78 to 3.40 Å", "Si": "9 Ta at 2.58 to 2.92 Å"}, "shortest_distances_of_other_pairs_Å": {"Si–Si": 3.47}, "lowest_mixture_of_other_formulas": [{"formula": "Ta2Si", "space_group": "I4/mcm", "share_of_atoms": 0.75, "formation_energy_eV_per_atom": -0.611, "structure_is_from": "the Materials Project"}, {"formula": "Ta", "space_group": "P-42_1m", "share_of_atoms": 0.25, "formation_energy_eV_per_atom": -0.01, "lies_below_the_elements_reference": true, "structure_is_from": "the Materials Project"}], "energy_above_that_mixture_meV_per_atom": 74}, "measured": ["Measured on Ta3Si (A15, Pm-3n): band gap 0 eV (a metal, no gap).", "Measured on Ta3Si (PTi3 type, P42/n): density 14.11 g/cm³.", "Measured on Ta3Si (P42/n): formation enthalpy -154 kJ/mol (298 K).", "Measured on Ta3Si (P42/n): formation enthalpy -154 kJ/mol, or -0.399 eV/atom (298 K)."], "structure": {"cell": {"a": 6.116, "b": 8.252, "c": 5.341}, "sites": [["Ta", "4c", 0.0205, 0.25, 0.1259], ["Ta", "8d", 0.2113, 0.0371, 0.6255], ["Si", "4c", 0.4025, 0.25, 0.9034]], "relaxed_in": "r²SCAN", "before_relaxation": {"source": "a calculated one from the Alexandria database", "space_group": "Pnma", "cell": {"a": 6.133, "b": 8.299, "c": 5.372}, "sites": [["Ta", "4c", 0.0204, 0.25, 0.127], ["Ta", "8d", 0.2114, 0.0366, 0.6254], ["Si", "4c", 0.4022, 0.25, 0.9029]]}}, "notes_on_the_results": {"notes": ["The crystal lies 96 meV per atom above another structure of this formula, one from the Materials Project in space group P4_2/n. That structure has a formation energy of −0.482 eV per atom and 16.8 Å³ per atom, and is listed with 32 atoms in its primitive cell. On its own mesh of k-points, that structure's gap is zero in r²SCAN. The Materials Project or the COD lists a sample in that space group.", "No lower state came from starting with parallel spins."]}, "run_times": {"relaxation_and_ground_state": ["The learned potential PET-MAD, first guess at the structure, which DFT may not use (16 atoms): 14 s on 4 vCPUs (AMD EPYC).", "Our DFT code, r²SCAN single point, 2 runs (16 atoms): 13 s (120 k-points, light settings) and 16 s (36 k-points, spin-polarised) on 4 vCPUs (AMD EPYC).", "Our DFT code, r²SCAN single point, 3 runs (16 atoms): from 7 s (120 k-points, spin-polarised, light settings) to 10 s (336 k-points) on 16 vCPUs (AMD EPYC), summing to 26 s.", "Our DFT code, r²SCAN relaxation (16 atoms, 144 k-points, 6 steps): 16 s on 16 vCPUs (AMD EPYC).", "Our DFT code, r²SCAN single point with band energies (16 atoms, 180 k-points, bands at 170 k-points): 13 s on 16 vCPUs (AMD EPYC).", "Our DFT code, r²SCAN single point with density of states (16 atoms, 90 k-points, 720-point k-mesh for the density of states): 14 s on 16 vCPUs (AMD EPYC).", "Our DFT code, r²SCAN+SOC single point with density of states (16 atoms, 90 k-points, 720-point k-mesh for the density of states): 44 s on 16 vCPUs (AMD EPYC).", "Together these used 33 vCPU-minutes."]}}